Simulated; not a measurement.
{"formula": "Ba2HfS4", "space_group": "I4/mmm", "property": "electronic permittivity and Born charges", "method": {"name": "HSE06 perturbation theory, with the ions held, on the structure from r²SCAN+rVV10", "program": "dft", "known_error": "In our tests of HSE06 on 19 crystals without moments, the electronic permittivity was typically 2% from the measured one, and at worst 35% too low."}, "notes": ["The indices and the reflectance, at normal incidence, hold well below the gap and above the vibrations, and the polarisability is by Clausius and Mossotti's relation. A single permittivity is a mean over directions, and the single index and the reflectance follow from the mean electronic permittivity. The principal indices are listed lowest first, and the birefringence is their spread.", "Tensors have x along a and y in the plane of a and b, and a Born tensor is that of the atom at its site's listed position, with a row for each direction of the field. An element's sites are numbered in the structure's order.", "The structure's stability wasn't tested in HSE06.", "The values leave out spin–orbit coupling.", "The remaining notes are on the crystal's structure and ground state.", "The gap in r²SCAN+rVV10 is typically 20 to 30% too narrow, by our tests."], "caution": "Some of these results are doubtful; see the notes after them.", "structure": {"cell": {"a": 4.925, "c": 15.732}, "sites": [["Ba", "4e", 0, 0, 0.3579], ["Hf", "2a", 0, 0, 0], ["S", "4c", 0, 0.5, 0], ["S", "4e", 0, 0, 0.1625]], "relaxed_in": "r²SCAN+rVV10", "starting_structure": "a calculated one from the Materials Project"}, "values": {"electronic_permittivity": 5.8, "refractive_index": 2.41, "principal_refractive_indices": [2.346, 2.438, 2.438], "birefringence": 0.091, "reflectance_below_the_gap": 0.171, "electronic_polarisability_Å3_per_formula_unit": 28.0, "electronic_permittivity_tensor": [[5.94, 0, 0], [0, 5.94, 0], [0, 0, 5.51]], "born_charges_e": [{"site": "Ba", "mean": 2.72, "tensor": [[2.6, 0, 0], [0, 2.6, 0], [0, 0, 2.98]]}, {"site": "Hf", "mean": 6.45, "tensor": [[7.14, 0, 0], [0, 7.14, 0], [0, 0, 5.06]]}, {"site": "S1", "mean": -3.12, "tensor": [[-2.19, 0, 0], [0, -5.65, 0], [0, 0, -1.53]]}, {"site": "S2", "mean": -2.82, "tensor": [[-2.25, 0, 0], [0, -2.25, 0], [0, 0, -3.97]]}]}, "ground_state": {"method": "r²SCAN+rVV10", "program": "dft", "energy_above_hull_meV_per_atom": 1, "magnetic_order": "none"}, "notes_on_the_results": {"notes": ["Where the gap without exact exchange is narrow or closed, as it is here, HSE06's electronic permittivity can be far off."]}, "run_times": {"this_property": ["HSE06 single point (7 atoms, 75 k-points): 22 s on 16 vCPUs (AMD EPYC).", "HSE06 DFPT permittivity and Born charges with their ground state, 2 runs (7 atoms): 6.7 min (75 k-points) and 26 min (147 k-points) on 16 vCPUs.", "Together these used 8.8 vCPU-hours."]}}